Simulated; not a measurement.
{"formula": "Zr2MnGe2", "space_group": "C2/m", "property": "magnetic moments under pressure", "method": {"name": "r²SCAN, from cells of slightly less and more volume with the shape and atoms relaxed, at 0 K", "program": "dft", "known_error": "In our tests of r²SCAN on three strongly magnetic metals, the net moment's fall with pressure was within 12% of the measured one in two of them, but three times too small in YFe₂, and in 29 crystals whose d ln m/d ln V was 1 or more, another meta-GGA found no magnetic order in half, and typically differed by a factor of two in the rest."}, "notes": ["The remaining notes are on the crystal's structure and ground state.", "r²SCAN can give a metal moments that are too large, or that the real one lacks, and can choose the wrong order."], "structure": {"cell": {"a": 10.596, "b": 3.887, "c": 9.803, "beta": 118.11}, "sites": [["Zr", "4i", 0.0129, 0, 0.1789], ["Zr", "4i", 0.1924, 0, 0.6075], ["Mn", "4i", 0.2881, 0, 0.1377], ["Ge", "4i", 0.3642, 0, 0.933], ["Ge", "4i", 0.4746, 0, 0.6154]], "relaxed_in": "r²SCAN", "starting_structure": "a calculated one from the Alexandria database"}, "values": {"log_moment_slope_with_log_volume": 1.13, "hydrostatic_bulk_modulus_GPa": 124}, "ground_state": {"method": "r²SCAN", "program": "dft", "energy_above_hull_meV_per_atom": 67, "magnetic_order": "antiferromagnetic"}, "notes_on_the_results": {"notes": ["With 2% less and more volume (steps of 0.02 in ln V), and the shape and atoms relaxed, in the same magnetic order, the pressure changes by +2.58 and −2.36 GPa, which is a bulk modulus of 124 GPa. Each 1% of volume changes a by 0.39%, b by 0.32% and c by 0.30%, and the angles too.", "The integral of the spin density's size, which is 0.83 μB per atom, changes by −2.30% when squeezed and by +2.20% when stretched, so d ln m/d ln V is 1.13."]}, "run_times": {"this_property": ["r²SCAN relaxation in a fixed cell, 7 runs (20 atoms, 270 k-points, spin-polarised): from 54 s (2 steps) to 2.1 min (4 steps) on 16 vCPUs (Intel Xeon), summing to 11 min."]}}